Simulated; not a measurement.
{"title": "Diffusion of Au through Hf, by vacancies", "series": ["Au in elemental metals, on the host's site", "Guests in Hf, on the host's site"], "method": "Plane-wave PAW DFT in our DFT code, in a neutral periodic cell of the ideal crystal, of fixed size, at 0 K, with no zero-point energy or spin–orbit coupling. The learned potential PET-MAD-S 1.6 proposed starting structures, and gives none of the values. r²SCAN relaxed them with quicker settings: a 2×2×2 k-mesh, a smearing of 0.2 eV, coarser grids, larger cores for a host's late metals, and plane waves that fade out around 390 eV. r²SCAN's energies are single points at those structures, on a 5×5×5 mesh (interpolated from a coarser one) with that cutoff at 450 eV and a search for lower electronic and magnetic states, and are extrapolated from a smearing of 0.1 eV to none. PBEsol, RPBE and optB86b-vdW gave single points on the coarse mesh, with spin only where r²SCAN has moments and with those structures stretched to each one's own lattice, and take r²SCAN's correction for the mesh.", "search": "The potential found 8 forms and tried 29 paths between them. r²SCAN then made 9 relaxations, screened the saddles that could matter by single points, and made 4 climbing-image elastic bands, from bent starts. No saddle's vibrations were calculated. The search allows one vacancy, within 5.7 Å of the guest, and at most one host atom on a wrong site, so it leaves out clusters of vacancies. This is diffusion through the perfect lattice, while in a real film grain boundaries are often much faster.", "definitions": "The migration barrier is the highest saddle of the lowest path found on which the guest can travel without end, over the defect's lowest form. The pair has to travel as a whole, so the vacancy must also get round the guest, or leave it and come back. A binding energy is positive where the two attract. The activation energies are the highest saddle over the lone guest on its site, with and without the cost of making the vacancy, and hold at low temperature while few guests are paired. But where a vacancy costs less than the binding energy, most guests on these sites are paired in equilibrium, so the one with equilibrium vacancies counts from the pair, and equals the migration barrier. Clusters aren't allowed for. A guest that prefers another sort of site has to pay that difference too. A removed host atom joins the host. A relaxation volume is by how much the defect would swell the crystal at a fixed shape (which the bulk modulus also assumes), and directions are on the conventional cell's three axes.", "known_errors": "Against measurements, the main method's activation energies were 7% off on average (0.23 eV, and at worst 32% too low, for Pt in Pt) for self-diffusion in 9 metals, and 6% off on average (0.22 eV, and at worst 17% too high, for Al in Zr) for 14 solutes in Ni, W, Ti and Zr. Differences between guests in one host were off by 0.28 eV, which is 74% of their mean size, and 10 of the 11 over 0.3 eV had the right sign. That misses our mark for the differences. The barrier wasn't checked apart from the other terms. In tests, a final mesh 1.6 times as dense moved 9 barriers by 0.01 eV on average (0.4% of their size, and 0.03 eV at most), and 21 vacancies' formation energies by 0.03 eV on average (1.4% of their size, and 0.13 eV at most). Cells of twice the size moved 14 barriers by 0.09 eV on average (3.0% of their size, and 0.39 eV at most), and 12 vacancies' formation energies by 0.07 eV on average (2.3% of their size, and 0.29 eV at most). VASP in our DFT code's place moved 7 barriers by 0.01 eV on average (0.3% of their size, and 0.02 eV at most), and 4 vacancies' formation energies by 0.01 eV on average (0.3% of their size, and 0.02 eV at most). The search can miss a lower path or form. Of 53 routes that a test searched again, twice as hard and with other potentials, 4 ended with a saddle or a resting form over 0.1 eV lower, and 2 with one that much higher, by up to 23% of the barrier. Binding energies are less sure in proportion. The denser mesh moved 7 of them by 0.03 eV on average (9% of their size, and 0.06 eV at most), and the larger cells moved 10 by 0.04 eV (10%, and 0.14 eV at most).", "host": {"name": "Hf", "structure": "hexagonal close-packed", "space_group": "P6_3/mmc (194)", "r²SCAN lattice constants, Å": [3.199, 3.199, 5.047], "r²SCAN bulk modulus, GPa": 110, "supercell": "96 sites, at least 12.79 Å from their images"}, "values": {"migration barrier, eV": {"r²SCAN": 0.83, "PBEsol": 0.83, "RPBE": 0.74, "optB86b-vdW": 0.78}, "vacancy's formation energy, eV": {"r²SCAN": 2.52, "PBEsol": 2.35, "RPBE": 2.24, "optB86b-vdW": 2.32}, "activation energy with equilibrium vacancies, eV": {"r²SCAN": 3.2, "PBEsol": 3.08, "RPBE": 2.86, "optB86b-vdW": 2.99}, "binding energy of the lowest pair, eV": {"r²SCAN": 0.14, "PBEsol": 0.1, "RPBE": 0.12, "optB86b-vdW": 0.11}, "activation energy at a fixed concentration of vacancies, eV": {"r²SCAN": 0.68, "PBEsol": 0.73, "RPBE": 0.62, "optB86b-vdW": 0.67}, "r²SCAN binding energy of a pair 5.5 Å apart, partly with the quicker settings, eV": -0.04, "the path's highest hop that moves the guest": {"in which": "the guest moves 3.14 Å", "its top over the lowest pair, eV": {"r²SCAN": 0.83, "PBEsol": 0.83, "RPBE": 0.68, "optB86b-vdW": 0.78}}, "directions": "That barrier is for travel within the (0 0 1) plane or any equivalent. A vacancy that goes further than 5.7 Å from the guest wasn't tried, and might open more directions at that barrier.", "migration barrier in all three dimensions (an upper bound), eV": {"r²SCAN": 1.05, "PBEsol": 1.02, "RPBE": 0.87, "optB86b-vdW": 0.95}, "agreement": "r²SCAN, PBEsol, RPBE and optB86b-vdW put the migration barrier from 0.74 to 0.83 eV, a spread of 11% of r²SCAN's value."}, "rates": {"about": "Each is log₁₀ of a rate in s⁻¹, as ν exp(−E/kT) with that functional's energy. ν is 1.3 THz, the frequency in a sine-shaped well of the limiting hop's r²SCAN height, length and mass. That leaves out the entropy and the number of equivalent hops, which can add two or more decades, and an error of 0.1 eV is 0.75 decades at 400 °C.", "one pair's passages over the highest saddle": {"100 °C": {"r²SCAN": 1.0, "PBEsol": 0.9, "RPBE": 2.2, "optB86b-vdW": 1.6}, "400 °C": {"r²SCAN": 5.9, "PBEsol": 5.9, "RPBE": 6.6, "optB86b-vdW": 6.3}, "800 °C": {"r²SCAN": 8.3, "PBEsol": 8.2, "RPBE": 8.7, "optB86b-vdW": 8.5}}, "one guest atom's, with equilibrium vacancies": {"100 °C": {"r²SCAN": -31.1, "PBEsol": -29.5, "RPBE": -26.6, "optB86b-vdW": -28.3}, "400 °C": {"r²SCAN": -11.9, "PBEsol": -10.9, "RPBE": -9.3, "optB86b-vdW": -10.3}, "800 °C": {"r²SCAN": -2.9, "PBEsol": -2.3, "RPBE": -1.3, "optB86b-vdW": -1.9}}}, "the lowest form, in r²SCAN": {"form": "The guest is on a site of Hf, 0.04 Å from its centre. Empty site: Hf (3.1 Å from the guest).", "guest's nearest atoms' distances, Å": {"Hf": [3.02, 3.02, 3.09, 3.09, 3.1, 3.13, 3.13, 3.19, 3.19, 3.21, 3.21]}, "guest's moment, μB": 0.01, "relaxation volume, Å³": -15.7, "atoms around the guest (x y z from it, Å)": "Hf 0.08 1.78 2.43; Hf -1.51 -0.96 2.44; Hf 3.09 0.07 0.04; Hf 1.48 -2.71 0.04; Hf 1.58 -0.91 -2.50; Hf -0.02 1.84 -2.53; Hf -1.60 -0.90 -2.53; Hf -1.64 2.74 -0.01; Hf -3.19 0.05 -0.01; Hf 1.62 2.77 -0.05; Hf -1.59 -2.79 -0.05"}, "the highest saddle, in r²SCAN": {"on a hop in which": "the guest moves 3.14 Å", "guest's nearest atoms' distances, Å": {"Hf": [2.7, 2.84, 2.84, 2.97, 3.32, 3.33, 3.34, 3.34]}, "guest's moment, μB": 0.0, "relaxation volume, Å³": -11.1, "atoms around the guest (x y z from it, Å)": "Hf -0.01 2.70 -0.01; Hf 0.00 -1.25 2.55; Hf 0.00 -1.25 -2.56; Hf 0.00 -2.97 -0.01; Hf 1.59 1.58 2.45; Hf -1.60 1.58 2.45; Hf 1.59 1.58 -2.47; Hf -1.60 1.58 -2.47"}, "path": {"about": "Energies here are r²SCAN's with the quicker settings, over form A, which is the lowest with the final ones. These hops can be repeated without end, and each round advances the guest by 2.77 Å along [1 2 0] on average.", "forms": {"A": {"energy, eV": 0.0, "form": "The guest is on a site of Hf, 0.04 Å from its centre. Empty site: Hf (3.1 Å from the guest)."}, "B": {"energy, eV": 0.1, "form": "The guest is on a site of Hf, 0.06 Å from its centre. Empty site: Hf (3.2 Å from the guest)."}}, "hops": [{"from": "A", "to": "B", "in which": "an atom of Hf moves 3.0 Å", "top, eV": 0.78}, {"from": "B", "to": "B", "in which": "the guest moves 3.14 Å", "top, eV": 0.82}, {"from": "B", "to": "A", "in which": "an atom of Hf moves 3.0 Å", "top, eV": 0.78}, {"from": "A", "to": "A", "in which": "an atom of Hf moves 2.98 Å", "top, eV": 0.71}]}, "run_times": ["r²SCAN relaxation of the perfect supercell, in our DFT code (96 atoms): 105 s on 16 vCPUs (AMD EPYC).", "r²SCAN single points at the full cutoff, on the fine mesh with a search for lower electronic states, and on the coarse mesh, in our DFT code, 2 runs (95 to 96 atoms): 726 to 1,022 s each on 32 vCPUs (AMD EPYC).", "single points in PBEsol, RPBE, optB86b-vdW, in our DFT code, 2 runs (95 to 96 atoms): 351 to 683 s each on 8 vCPUs (AMD EPYC).", "relaxations of a reference crystal or molecule in each functional, in our DFT code, 4 runs (1 to 2 atoms): 9 to 24 s each on 8 vCPUs (AMD EPYC, Intel Xeon).", "a search for forms and paths with the learned potential PET-MAD-S 1.6, which only proposes structures (95 atoms): 240 s on 8 vCPUs (AMD EPYC).", "a stretch of the search for the lowest path, which is many r²SCAN relaxations and elastic bands, in our DFT code (95 atoms): 126 s on one H100.", "r²SCAN single points at the full cutoff, on the fine mesh with a search for lower electronic states, and on the coarse mesh, in our DFT code, 6 runs (95 to 96 atoms): 64 to 114 s each on one H100.", "single points in PBEsol, RPBE, optB86b-vdW, in our DFT code, 2 runs (95 to 96 atoms): 14 to 104 s each on one H100.", "a search for single sites' forms with the learned potential PET-MAD-S 1.6, which only proposes structures, 2 runs (95 to 96 atoms): 60 to 109 s each on 4 vCPUs (AMD EPYC).", "r²SCAN relaxations of one site, in our DFT code, 2 runs (95 to 96 atoms): 210 to 364 s each on 8 vCPUs (AMD EPYC, Intel Xeon 6975P-C)."]}